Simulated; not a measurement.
{"formula": "BiInO3", "space_group": "R3c", "property": "band gap under pressure", "method": {"name": "r²SCAN, from cells of slightly less and more volume with the shape and atoms relaxed, at 0 K", "program": "dft", "known_error": "In our tests of r²SCAN on nine mostly stiff crystals without moments, the gap's dE/d ln V was on average 1.0 eV from the measured one and its dE/dP 7 meV per GPa, though a soft crystal's error per GPa can be many times that."}, "notes": ["The slopes leave out spin–orbit coupling, which can change them.", "The remaining notes are on the crystal's structure and ground state.", "With spin–orbit coupling a gap in r²SCAN is usually too narrow, so it needn't be nearer the real one than the gap without."], "caution": "Some of these results are doubtful; see the notes after them.", "values": {"gap_slope_with_pressure_meV_per_GPa": -13.8, "gap_slope_with_log_volume_eV": 1.15, "least_direct_gap_slope_with_log_volume_eV": null, "hydrostatic_bulk_modulus_GPa": 83.1}, "structure": {"cell": {"a": 5.862, "c": 14.612}, "sites": [["Bi", "6a", 0, 0, 0], ["In", "6a", 0, 0, 0.2165], ["O", "18b", 0.0931, 0.3679, 0.2753]], "relaxed_in": "r²SCAN", "starting_structure": "a calculated one from the Alexandria database"}, "ground_state": {"method": "r²SCAN", "program": "dft", "energy_above_hull_meV_per_atom": 31, "band_gap_eV": 3.54, "band_gap_with_spin_orbit_eV": 3.11, "magnetic_order": "none"}, "notes_on_the_results": {"notes": ["With 2% less and more volume (steps of 0.02 in ln V), and the shape and atoms relaxed, the pressure changes by +1.83 and −1.49 GPa, which is a bulk modulus of 83.1 GPa. Each 1% of volume changes a by 0.22% and c by 0.57%.", "The r²SCAN gap changes by −20 meV when squeezed and by +25 meV when stretched, so dE/d ln V is 1.15 eV and dE/dP is −13.8 meV per GPa.", "The least direct gap changes by −16 meV when squeezed and by +24 meV when stretched. Those make no single slope. The squeezed side alone gives a dE/d ln V of 0.79 eV and the stretched side 1.20, and neither counts as a result.", "The remaining notes are on the crystal's structure and ground state.", "Without spin–orbit coupling, a wide gap in r²SCAN of an oxide of Bi is typically within about 10% of the measured edge of absorption."]}, "run_times": {"this_property": ["r²SCAN relaxation in a fixed cell, 5 runs (10 atoms, 320 k-points): from 6 s (1 step) to 16 s (6 steps) on 16 vCPUs (AMD EPYC), summing to 62 s.", "r²SCAN single point with band energies, 3 runs (10 atoms, 4×4×4 k-mesh, bands at 37 k-points): 10 to 14 s each on 4 vCPUs (AMD EPYC), summing to 35 s.", "Together these used 19 vCPU-minutes."]}}